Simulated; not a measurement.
{"formula": "ScAuSb2", "space_group": "Cm", "property": "Bader charges", "method": {"name": "r²SCAN, with Bader's analysis of the density", "program": "our DFT code", "known_error": "In our tests on over 100 crystals, our DFT code's and VASP's mean charges of an element differed by 0.01 e in the median, and by about 0.3 e at most, in perchlorates, where our DFT code's match a calculation with all the electrons."}, "notes": ["Sites are numbered by element in the order of the structure's list, and are given only where an element's atoms differ by 0.05 e or more.", "A Bader charge is not an oxidation state: in a salt it's usually smaller, and in an alloy it also counts how the atoms share the space.", "Our own script averages the atoms' charges, and gives any maximum of the density on a bond between two like atoms of a non-metal or metalloid to those atoms.", "Electrons between the atoms, as in an electride, count as an atom's unless the density has a maximum there.", "The values leave out spin–orbit coupling."], "structure": {"cell": {"a": 10.929, "b": 3.931, "c": 4.31, "beta": 96.47}, "sites": [["Sc", "2a", 0, 0, 0], ["Au", "2a", 0.1891, 0, 0.5341], ["Sb", "2a", 0.4447, 0, 0.4826], ["Sb", "2a", 0.7234, 0, 0.0349]], "relaxed_in": "r²SCAN", "starting_structure": "a calculated one from the Alexandria database"}, "values": {"mean_charges_e": {"Sc": 1.54, "Au": -0.75, "Sb": -0.4}, "charges_of_unlike_sites_e": {"Sb1": -0.63, "Sb2": -0.16}, "mean_basin_volumes_Å3": {"Sc": 11.7, "Au": 23.8, "Sb": 28.3}}, "ground_state": {"method": "r²SCAN", "program": "our DFT code", "energy_above_hull_meV_per_atom": 98, "magnetic_order": "none"}, "run_times": {"this_property": ["Our DFT code, r²SCAN single point with Bader charges (4 atoms, 2,376 k-points): 23 s on 16 vCPUs (AMD EPYC)."]}}